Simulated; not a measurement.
{"formula": "NbW2", "space_group": "I4/mmm", "property": "relaxed structure and formation energy", "method": {"name": "r²SCAN", "program": "our DFT code", "known_error": "On alloys and other crystals with few anions or none in our tests, it missed measured formation enthalpies by 0.05 eV per atom and volumes by 1.5% on average. Its competing phases and elements may have used any of our builds. Put on one zero, their energies agreed within 0.13 meV per atom in nine of ten, but about one magnetic run in fifty ended in another state."}, "notes": ["A learned potential took the relaxation's first steps, and DFT finished it. No distortion of lower symmetry was looked for, except any that an order of spins or orbitals brings, so the crystal may be unstable against one.", "The values with spin–orbit coupling rest on a further run, with no atom moved. All the others leave it out. In our tests on six compounds, our DFT code and VASP differed by 0.01 eV per atom on average in the coupling's effect on the formation energy.", "The hull is built from a list of measured and predicted phases of these elements, in the same method. Most of those were relaxed by a learned potential and then loosely by DFT, which in a few left the potential's cell as it was.", "In our tests the cohesive energies of 22 transition metals missed by 0.4 eV per atom on average, and a compound carries its elements' errors in proportion.", "The states at the Fermi level are averaged over about 0.1 eV.", "The formation energy is relative to bcc Nb and bcc W."], "structure": {"cell": {"a": 3.202, "c": 9.661}, "sites": [["Nb", "2a", 0, 0, 0], ["W", "4e", 0, 0, 0.3296]], "relaxed_in": "r²SCAN", "before_relaxation": {"source": "a calculated one from the Alexandria database", "space_group": "I4/mmm", "cell": {"a": 3.218, "c": 9.691}, "sites": [["Nb", "2a", 0, 0, 0], ["W", "4e", 0, 0, 0.3299]]}}, "values": {"formation_energy_eV_per_atom": -0.06, "energy_above_hull_meV_per_atom": 1, "cohesive_energy_eV_per_atom": 7.52, "band_gap_eV": 0.0, "states_at_fermi_level_per_eV_per_atom": 0.36, "unenhanced_sommerfeld_coefficient_mJ_per_K2_per_mol_of_atoms": 0.86, "density_g_per_cm3": 15.44, "volume_Å3_per_atom": 16.51, "magnetic_order": "none", "formation_energy_with_spin_orbit_eV_per_atom": -0.046, "band_gap_with_spin_orbit_eV": 0.0, "states_at_fermi_level_with_spin_orbit_per_eV_per_atom": 0.39, "dimensions_of_bonding": 3, "is_polar": false, "nearest_neighbours_Å": {"W–W": 2.74, "Nb–W": 2.8}, "neighbours": {"Nb": "10 W (8 at 2.80 and 2 at 3.18 Å) and 4 Nb at 3.20 Å", "W": "9 W (4 at 2.74, 4 at 3.20 and 1 at 3.29 Å) and 5 Nb (4 at 2.80 and 1 at 3.18 Å)"}, "lowest_mixture_of_other_formulas": [{"formula": "NbW3", "space_group": "Fm-3m", "share_of_atoms": 0.667, "formation_energy_eV_per_atom": -0.062, "structure_is_by_analogy": true}, {"formula": "NbW", "space_group": "Fd-3m", "share_of_atoms": 0.333, "formation_energy_eV_per_atom": -0.058, "structure_is_from": "OQMD"}], "energy_above_that_mixture_meV_per_atom": 1}, "notes_on_the_results": {"notes": ["Learned potentials relaxed some other structures of this formula and put them higher, and DFT didn't calculate them. The nearest are in space groups Fd-3m and P6_3/mmc, and are estimated to lie about 100 and 125 meV per atom higher.", "The relaxed crystal is itself among the listed phases, one from Alexandria.", "No lower state came from starting with parallel spins."]}, "run_times": {"relaxation_and_ground_state": ["The learned potential PET-MAD, first guess at the structure, which DFT may not use (3 atoms): 14 s on 4 vCPUs (AMD EPYC).", "Our DFT code, r²SCAN single point, 4 runs (3 atoms): from 5 s (200 k-points, spin-polarised) to 6 s (800 k-points, spin-polarised, light settings) on 4 vCPUs (AMD EPYC), summing to 22 s.", "Our DFT code, r²SCAN relaxation (3 atoms, 800 k-points, 6 steps): 9 s on 4 vCPUs (AMD EPYC).", "Our DFT code, r²SCAN relaxation (3 atoms, 4,608 k-points, 6 steps): 9 s on 16 vCPUs (AMD EPYC).", "Our DFT code, r²SCAN single point with band energies (3 atoms, 864 k-points, bands at 348 k-points): 9 s on 4 vCPUs (AMD EPYC).", "Our DFT code, r²SCAN single point with density of states (3 atoms, 3,087 k-points): 10 s on 4 vCPUs (AMD EPYC).", "Our DFT code, r²SCAN+SOC single point with density of states (3 atoms, 3,087 k-points): 9 s on 16 vCPUs (AMD EPYC).", "Together these used 9.1 vCPU-minutes."]}}